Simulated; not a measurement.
{"formula": "V2O3(SeO3)2", "space_group": "P2_1/c", "property": "point defect", "of": {"defect": "Ti on V's site", "site": ["V", "4e", 0.388, 0.1286, 0.6313]}, "method": {"name": "r²SCAN+rVV10 supercell at one k-point, searched from several starting structures in PBEsol, relaxed in VASP, given its energies by single points in our DFT code, corrected for its size, and set against HSE06's band edges", "program": "VASP 6.6.1 for the supercells' structures, with our DFT code for their energies, our DFT code for the band edges and the permittivity, our DFT code for the search for higher spins, and pydefect 0.10.1 for the correction", "known_error": "Twenty-four acceptors' levels were 0.26 eV from measured ones on average, and mostly too deep; formation energies were 0.5 eV off for Schottky and Frenkel pairs, nearly all in halides, and a like calculation of neutral oxygen vacancies was 0.8 eV off. All those tests but the oxygen vacancies' had VASP's energies for the supercells, and not our DFT code's. For those energies the cells weren't relaxed again in our DFT code, which would usually change the energies only slightly."}, "notes": ["Charges from +3 to −1 were calculated, in a supercell of 104 atoms whose images lie 9.9 Å apart. There, at one mean-value k-point, away from Γ, VASP relaxed 18 defect structures with PBEsol, and then, with r²SCAN+rVV10, the best at each charge that the defect held. A relaxation stops, often at its first step in the second functional, once it is predicted to gain under 4 meV more in the first or 8 meV in the second, and that gain is counted. One that runs out of steps may have up to 50 meV left. The size correction (after Kumagai and Oba) uses a static permittivity of 5 to 26 by axis. Of two sites it is on the one that is lowest at a charge of −1, by 0.20 eV in PBEsol. Its other charges were started only there, and on another site its levels may differ.", "Where Ti has a partly filled d or f shell, its levels are less sure, since r²SCAN misplaces such a shell.", "The remaining notes are on the crystal's structure and ground state.", "In our tests on thirteen oxides of pentavalent V, the gap in r²SCAN was from 13% narrower than the measured one to 30% wider, and more often wider."], "caution": "Some of these results are doubtful; see the notes after them.", "values": {"host_band_gap_eV": 3.3, "stable_charges": null, "transition_levels": [{"charges": "+3/+2", "above_valence_band_eV": null, "below_conduction_band_eV": null}, {"charges": "+2/+1", "above_valence_band_eV": null, "below_conduction_band_eV": null}, {"charges": "+1/-1", "above_valence_band_eV": null, "below_conduction_band_eV": null}], "formation_energy_with_fermi_level_at_valence_band_top_eV": {"+3": null, "+2": 0.44, "+1": null, "-1": 3.44}, "formation_energy_with_fermi_level_in_mid_gap_eV": 1.79, "growth_for_these_energies": {"favours_the_defect": "most", "chemical_potentials_from_elements_at_0_K_eV": {"Ti": -8.15, "V": -6.02}, "in_equilibrium_with": ["O₂ gas at 1000 K and 1 bar", "solid V₂O₅ from our own calculations", "solid Ti(SeO₃)₂ from the Materials Project"]}, "unpaired_electrons": {"+3": null, "+2": 1, "+1": 0, "-1": 0}}, "structure": {"cell": {"a": 7.046, "b": 7.008, "c": 13.91, "beta": 101.2}, "sites": [["V", "4e", 0.0385, 0.1688, 0.4253], ["V", "4e", 0.388, 0.1286, 0.6313], ["Se", "4e", 0.0435, 0.72, 0.3581], ["Se", "4e", 0.4016, 0.6787, 0.6266], ["O", "4e", 0.0643, 0.537, 0.8412], ["O", "4e", 0.0918, 0.6967, 0.4829], ["O", "4e", 0.1708, 0.1707, 0.8932], ["O", "4e", 0.1864, 0.0618, 0.5305], ["O", "4e", 0.2023, 0.7355, 0.1656], ["O", "4e", 0.2025, 0.1924, 0.1654], ["O", "4e", 0.4672, 0.0974, 0.766], ["O", "4e", 0.4717, 0.7281, 0.4073], ["O", "4e", 0.4924, 0.1029, 0.3867]], "relaxed_in": "r²SCAN+rVV10", "starting_structure": "a calculated one from the Materials Project"}, "ground_state": {"method": "r²SCAN+rVV10", "program": "our DFT code", "energy_above_hull_meV_per_atom": 0, "magnetic_order": "none"}, "notes_on_the_results": {"notes": ["Aligned by the mean electrostatic potential, HSE06's valence-band top lies 0.55 eV below r²SCAN+rVV10's, and its conduction-band bottom 0.56 eV above r²SCAN+rVV10's, whose gap is 2.20 eV with the supercell's settings. Unless it is said below, a deep level stays put while those edges move, so its depth changes by that edge's shift.", "The formation energies and levels are from single points in our DFT code with r²SCAN+rVV10, at the same k-point, on the structures that VASP relaxed: the perfect cell's and the defect's at charges of +3, +2, +1, 0 and −1, and also as the trapped hole distorts it. The elements' energies are our DFT code's too, as the chemical potentials are. The structures, the spins, the orbitals that decide which states count and the relaxation that follows a capture are VASP's. So are r²SCAN's own gap and band edges above, and the energy by which the perfect crystal traps a carrier, which therefore compares only roughly with the energies here.", "At a charge of −1, it has 5 O at 1.68 to 2.03 Å, where V had 5 O at 1.57 to 1.94 Å. At a charge of +2, with one unpaired electron and 92% of the atoms' spin on two O, it has 7 O at 1.77 to 2.16 Å, where V had 5 O at 1.57 to 1.94 Å, and lies 0.9 Å off the site, and one O atom has moved 1.5 Å off its site, and two O have formed a bond of 1.32 Å. At a charge of +3, with two unpaired electrons and 94% of the atoms' spin on two O, it has 5 O at 1.74 to 2.09 Å, where V had 5 O at 1.57 to 1.94 Å (of which 2 O are now 2.35 to 3.08 Å away), and lies 1.1 Å off the site, and one O atom has moved 2.1 Å off its site, and two O have formed a bond of 1.23 Å.", "At a charge of +1 it or the atoms near it can rearrange, but the best such structure that was found misses being stable by 0.32 eV where it comes nearest: it has 6 O at 1.80 to 2.07 Å, where V had 5 O at 1.57 to 1.94 Å, and lies 0.6 Å off the site, and one O atom has moved 1.2 Å off its site, and two O have formed a bond of 1.49 Å.", "Where a closed shell's last filled and first empty orbitals lay close in energy and were at least partly localised, our DFT code relaxed it in r²SCAN+rVV10 both without spin and as a triplet. For the charge of +3, where they lay 0.12 eV apart, the triplet was then relaxed in VASP too, and there it lies 1.14 eV lower than the closed shell, and so takes its place. No state with opposed spins and no net moment was sought.", "The following capture's numbers are only for information, and aren't settled, since one of its two states is never stable. At a charge of 0 the defect can capture an electron from the conduction-band bottom, which frees 2.33 eV. The atoms then move, by 2.4 amu^½ Å in mass-weighted distance, and give 0.79 eV to phonons, so the emission peaks at 1.53 eV. Of that relaxation, 0.24 eV is the correction for the cell's size, mostly for the ions' polarisation beyond it. The motion and its forces are only those within the cell. By the forces that set off that motion, the phonons' mean energy is 84 meV, and so the Huang–Rhys factor is 9.4. That makes the band 0.61 eV wide at half its height in the cold, and 0.63 eV at 300 K. The two states' parabolas cross 0.74 eV up, which is the classical barrier to capture without light. Any error in HSE06's gap passes into these energies. This capture is at the level (0/−1), 0.97 eV above the valence-band top and 2.33 eV below the conduction-band bottom. That isn't among the levels above, since the state at a charge of 0 misses being stable by 0.02 eV where it comes nearest. In that state the hole traps itself. 65% of its orbital is on one O, with 11% on one Ti nearby. The O's bond to Ti, of 1.68 Å, lengthens by 0.11 Å. Stiff modes rule the phonons' mean energy, so the Huang–Rhys factor is a lower bound. This isn't the light of a transition within Ti's own d or f shells, which wasn't calculated. The electron is taken from its band's edge, though by this method it first traps itself in this crystal, by 0.43 eV, which would lower the zero-phonon line by as much. In our tests in GaN, this method's emission peaks were 0.15 to 0.9 eV too low.", "The closed shell at a charge of +1 came out unstable beside a stable open one, from whose structure it wasn't started. So a lower form or spin of it may have been missed, and its energy and levels aren't settled.", "These numbers aren't settled, and are only for information. With the Fermi level at the valence-band top, the formation energy came out at 1.76 eV at a charge of +1. Counted from the valence-band top, the runs put the level (+2/−1) at 1.00 eV.", "With the Fermi level at the valence-band top, the formation energy is 2.46 eV at a charge of 0. By these runs that charge is never stable.", "O₂ is taken as no richer than at 1000 K and 1 bar, and all else is at 0 K. With the Fermi level near enough to the valence-band top its energy is below zero, so it would form until it had pushed the Fermi level back.", "By this method, the last hole at a charge of +3 is bound hardly more deeply, if at all, than one that traps itself in the perfect crystal, which gains 0.55 eV with its self-interaction avoided. So it may belong or pass to the host, and that charge may not be stable. Each charge's spin was chosen at a k-point that splits degenerate levels, and in PBEsol unless another came close there or a triplet was run as above, so a higher one may be the true one. Only the nearest neighbours are listed, so longer bonds may be left out. In such a compound of V, HSE06's gap may be too wide as well as too narrow, and the levels' depths err with it. The edges' error also passes into the formation energies of charged states, and of those with a shallow or localised carrier.", "With two or more holes, this defect may have a lower structure than the search found, since two O atoms can then bond, and not every pair was tried. So the values that this is likeliest to change aren't given, and the others are for the structures that were found.", "The remaining notes are on the crystal's structure and ground state.", "Learned potentials relaxed some other structures of this formula and put them higher, and DFT didn't calculate them, so one may still be lower."]}, "run_times": {"this_property": ["Our DFT code, r²SCAN single point, 2 runs (52 atoms): 10 s (18 k-points) and 24 s (72 k-points) on 16 vCPUs (AMD EPYC).", "Our DFT code, r²SCAN single point with band energies, 3 runs (52 atoms): from 13 s (18 k-points, bands at 5 k-points) to 37 s (18 k-points, bands at 66 k-points) on 16 vCPUs (AMD EPYC), summing to 64 s.", "Our DFT code, HSE06 single point (52 atoms, 18 k-points): 4.8 min on 32 vCPUs (AMD EPYC).", "Our DFT code, r²SCAN DFPT Γ-point phonons, permittivity and Born charges with their ground state (52 atoms, 24 k-points, further k-points of its own for the field's response): 5.8 min on 16 vCPUs (AMD EPYC).", "pydefect, finite-size charge corrections, 31 runs: 2 to 6 s each on 4 vCPUs (AMD EPYC), summing to 1.7 min.", "Our DFT code, r²SCAN+rVV10 relaxation of a supercell's atoms, to compare its spins, 2 runs (104 atoms, 1 k-point): 7.4 min (4 steps) and 30 min (spin-polarised, 21 steps) on 4 vCPUs (Intel Xeon).", "Our DFT code, r²SCAN+rVV10 single point, 7 runs (104 atoms, 1 k-point): from 37 s (charged cell) to 82 s (spin-polarised, charged cell) on 4 vCPUs (Intel Xeon), summing to 7.3 min.", "Our DFT code, r²SCAN+rVV10 single point with band energies, 2 runs (52 atoms, 32 k-points): 68 s (bands at 4 k-points) and 2.6 min (bands at 12 k-points) on 4 vCPUs (Intel Xeon).", "Its runs, timed or not, include those on the perfect crystal, and any on an element, but not those behind its hull of competing phases."]}}